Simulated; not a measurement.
{"formula": "Cu2P8Se3Br2", "space_group": "Pbcm", "property": "orbital make-up of the electronic states", "method": {"name": "r²SCAN+rVV10, with Löwdin's projections of the states", "program": "our DFT code", "known_error": "In our tests on 61 crystals, our DFT code and VASP agreed within 0.05 eV on a centre and 1 point on a share nine times in ten, but another choice of orbitals often changes a share by 10 to 60% of itself, and typically moves a centre by 0.1 eV, or by 0.3 for an early metal's d and 0.7 for a metal's p."}, "notes": ["Our DFT code projects the states on free atoms' orbitals, made orthogonal by Löwdin's method, and our own script averages over energy, so counts and shares are approximate.", "A shell's centre is the mean energy of the middle 80% of its filled states, over all its element's atoms, and its marks are the means around their 10% and 90% points. Its count includes its share of the bonds, so a formally empty shell has one too.", "Energies are from the valence-band top, and states are counted down to −12 eV, or −17 for P 3p, Se 4p and Br 4p. A shell may have gaps between its marks, so its centre is a mean and needn't be a level. Weight in a distant band can pull a mark far out, and the centre too.", "The shares of the highest filled and the lowest empty state are means over any states that are degenerate with them. Those within 0.3 eV can differ, since a flatter band nearby can outweigh that state.", "The rest of the states lies in shells that aren't named, such as most elements' outer s, or in no orbital, as between the atoms. Most metals' empty p shells aren't projected on, so their neighbours' counts and shares take in part of that weight.", "These states are calculated without spin–orbit coupling, which would split Br 4p and Se 4p.", "The remaining notes are on the crystal's structure and ground state.", "r²SCAN+rVV10 puts Cu's and Ag's filled d levels too high, so such a compound's gap is typically 0.6 to 1.1 eV too narrow, and can close."], "values": {"filled_shells": {"Cu 3d": {"electrons_per_atom": 9.7, "centre_eV": -1.79, "lower_mark_eV": -3.4, "upper_mark_eV": -0.4}, "P 3p": {"electrons_per_atom": 3.3, "centre_eV": null, "lower_mark_eV": null, "upper_mark_eV": -1.0}, "Se 4p": {"electrons_per_atom": 4.2, "centre_eV": null, "lower_mark_eV": null, "upper_mark_eV": -0.8}, "Br 4p": {"electrons_per_atom": 5.6, "centre_eV": -2.35, "lower_mark_eV": -4.1, "upper_mark_eV": -0.4}}, "shares_within_0.3_eV_of_the_valence_band_top_percent": {"Cu 3d": 41, "Br 4p": 26, "P 3p": 22, "Se 4p": 5, "the rest": 6}, "shares_within_0.3_eV_of_the_conduction_band_bottom_percent": {"P 3p": 57, "Se 4p": 20, "Cu 3d": 3, "Br 4p": 2, "the rest": 17}, "shares_of_the_highest_filled_state_percent": {"Cu 3d": 33, "P 3p": 32, "Br 4p": 14, "Se 4p": 9, "the rest": 12}, "shares_of_the_lowest_empty_state_percent": {"P 3p": 58, "Se 4p": 18, "Cu 3d": 4, "Br 4p": 2, "the rest": 17}}, "structure": {"cell": {"a": 8.744, "b": 11.975, "c": 13.778}, "sites": [["Cu", "4d", 0.0107, 0.1271, 0.25], ["Cu", "4d", 0.2049, 0.4247, 0.25], ["P", "8e", 0.0858, 0.1944, 0.1088], ["P", "8e", 0.1999, 0.0639, 0.0226], ["P", "8e", 0.2526, 0.1615, 0.6118], ["P", "8e", 0.477, 0.2423, 0.58], ["Se", "4c", 0.9074, 0.25, 0], ["Se", "8e", 0.4199, 0.0765, 0.1112], ["Br", "4d", 0.0838, 0.9267, 0.25], ["Br", "4d", 0.2684, 0.6227, 0.25]], "relaxed_in": "r²SCAN+rVV10", "starting_structure": "a measured one from the Crystallography Open Database"}, "ground_state": {"method": "r²SCAN+rVV10", "program": "our DFT code", "energy_above_hull_meV_per_atom": 0, "magnetic_order": "none"}, "notes_on_the_results": {"notes": ["Part of P 3p lies far down, among the s bands, which pull its lower mark down to −10.6 eV, and can pull its centre too, which comes out at −4.31 eV, so neither is given as a value.", "Part of Se 4p lies far down, among the s bands, which pull its lower mark down to −7.6 eV, and can pull its centre too, which comes out at −3.15 eV, so neither is given as a value."]}, "run_times": {"this_property": ["Our DFT code, r²SCAN+rVV10 single point with density of states (60 atoms, 3×3×3 k-mesh, 140-point k-mesh for the density of states): 5.4 min on 16 vCPUs (Intel Xeon)."]}}